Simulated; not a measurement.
{"formula": "C12H15N3O4", "space_group": "P1", "property": "band gap", "method": {"name": "HSE06, without phonons or spin–orbit coupling, but for the values that name the coupling", "program": "dft", "known_error": ""}, "notes": ["Coordinates of k are in the reciprocal axes of the conventional cell."], "structure": {"cell": {"a": 8.209, "b": 8.656, "c": 9.584, "alpha": 65.34, "beta": 72.3, "gamma": 87.58}, "sites": [["C", "1a", 0, 0, 0], ["C", "1a", -0.0007, 0.0641, 0.7125], ["C", "1a", 0.0648, 0.6379, 0.7029], ["C", "1a", 0.0716, 0.9665, 0.8497], ["C", "1a", 0.1425, 0.4062, 0.2255], ["C", "1a", 0.1259, 0.1455, 0.9642], ["C", "1a", 0.183, 0.4899, 0.0514], ["C", "1a", 0.1909, 0.8343, 0.4348], ["C", "1a", 0.2144, 0.5632, 0.9061], ["C", "1a", 0.2172, 0.6503, 0.7436], ["C", "1a", 0.2948, 0.0928, 0.8845], ["C", "1a", 0.3545, 0.7547, 0.619], ["C", "1a", 0.4101, 0.3349, 0.6224], ["C", "1a", 0.4796, 0.1461, 0.3083], ["C", "1a", 0.4883, 0.9597, 0.3322], ["C", "1a", 0.529, 0.5554, 0.3458], ["C", "1a", 0.5368, 0.4577, 0.5038], ["C", "1a", 0.5398, 0.6371, 0.205], ["C", "1a", 0.5536, 0.7332, 0.0363], ["C", "1a", 0.571, 0.2612, 0.809], ["C", "1a", 0.667, 0.2074, 0.2678], ["C", "1a", 0.6867, 0.4767, 0.5459], ["C", "1a", 0.7031, 0.0206, 0.5385], ["C", "1a", 0.7343, 0.0441, 0.3659], ["H", "1a", 0.0214, 0.4443, 0.2836], ["H", "1a", 0.0486, 0.8298, 0.8849], ["H", "1a", 0.0634, 0.0311, 0.6114], ["H", "1a", 0.0636, 0.8787, 0.1994], ["H", "1a", 0.0973, 0.2642, 0.8775], ["H", "1a", 0.1307, 0.2669, 0.2705], ["H", "1a", 0.1268, 0.1613, 0.0707], ["H", "1a", 0.2415, 0.4418, 0.2644], ["H", "1a", 0.2912, 0.3095, 0.605], ["H", "1a", 0.3539, 0.0094, 0.973], ["H", "1a", 0.4, 0.1528, 0.4197], ["H", "1a", 0.4273, 0.2206, 0.2113], ["H", "1a", 0.4775, 0.7691, 0.6347], ["H", "1a", 0.4305, 0.7255, 0.0161], ["H", "1a", 0.482, 0.9442, 0.2268], ["H", "1a", 0.5702, 0.04, 0.5924], ["H", "1a", 0.6475, 0.6848, 0.9597], ["H", "1a", 0.5943, 0.868, 0.9951], ["H", "1a", 0.6789, 0.3081, 0.3054], ["H", "1a", 0.695, 0.2333, 0.0456], ["H", "1a", 0.7872, 0.1198, 0.5339], ["H", "1a", 0.812, 0.6735, 0.3286], ["H", "1a", 0.8399, 0.8245, 0.5898], ["H", "1a", 0.8277, 0.5156, 0.7803], ["H", "1a", 0.8706, 0.0395, 0.3085], ["H", "1a", 0.863, 0.0189, 0.7542], ["H", "1a", 0.8681, 0.0348, 0.0155], ["H", "1a", 0.9135, 0.615, 0.474], ["H", "1a", 0.9221, 0.4652, 0.93], ["H", "1a", 0.9133, 0.2889, 0.6831], ["O", "1a", 0.0241, 0.2445, 0.6546], ["O", "1a", 0.1849, 0.9283, 0.2973], ["O", "1a", 0.2557, 0.0088, 0.7973], ["O", "1a", 0.579, 0.1717, 0.9467], ["O", "1a", 0.6433, 0.9083, 0.3617], ["O", "1a", 0.7289, 0.8548, 0.6413], ["O", "1a", 0.7569, 0.2718, 0.1002], ["O", "1a", 1.005, 0.8495, 0.1371], ["N", "1a", 0.0566, 0.7261, 0.5528], ["N", "1a", 0.3427, 0.8436, 0.4691], ["N", "1a", 0.4266, 0.236, 0.7692], ["N", "1a", 0.698, 0.3819, 0.6941], ["N", "1a", 0.8197, 0.5864, 0.4367], ["N", "1a", 0.9247, 0.5411, 0.8152]], "relaxed_in": "r²SCAN+rVV10", "starting_structure": "a measured one from the Crystallography Open Database"}, "values": {"band_gap_eV": 3.82, "gap_type": "indirect", "valence_top_at": "zone-boundary point k = (0, 0.5, 0.5)", "conduction_bottom_at": "zone-boundary point k = (0.5, 0, 0.5)", "least_direct_gap_eV": 3.87, "least_direct_gap_at": "zone-boundary point k = (0.5, 0, 0)", "band_gap_with_spin_orbit_eV": 3.82}, "ground_state": {"method": "r²SCAN+rVV10", "program": "dft", "energy_above_hull_meV_per_atom": 240, "band_gap_eV": 3.01, "magnetic_order": "none"}, "notes_on_the_results": {"notes": ["Spin–orbit coupling doesn't change the gap in r²SCAN on this structure, and so is taken not to change HSE06's.", "The remaining notes are on the crystal's structure and ground state.", "Its volume ends 7% smaller than in the measured structure from which it began. The calculation leaves out thermal and zero-point expansion."]}, "run_times": {"this_property": ["HSE06 single point with band energies (68 atoms, 12 k-points, bands at 6 k-points): 35 s on 16 vCPUs (AMD EPYC).", "r²SCAN single point, 2 runs (68 atoms): 9 s (18 k-points) and 40 s (80 k-points) on 16 vCPUs (AMD EPYC).", "r²SCAN single point with band energies, 3 runs (68 atoms, 18 k-points): from 21 s (bands at 15 k-points) to 47 s (bands at 97 k-points) on 16 vCPUs, summing to 99 s.", "r²SCAN+SOC single point with band energies (68 atoms, 18 k-points, with a search for the band edges over many further k-points): 2.8 min on 16 vCPUs (AMD EPYC).", "Together these used 93 vCPU-minutes.", "Of these, the runs added for a study of the band edges with spin–orbit coupling (methods run: r²SCAN, r²SCAN+SOC) used 84 vCPU-minutes.", "A calculation may also rest on runs that weren't added for it."]}}